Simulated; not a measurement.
{"formula": "BaCeI4", "space_group": "C2/c", "property": "magnetic ordering temperature, exchange couplings and magnons", "method": {"name": "r²SCAN linear response, with a classical Monte Carlo", "program": "The DFT code and UppASD 6.0.2", "known_error": "Our tests had too few crystals with such spins to give its error, but a weak ferromagnet's temperature can be over ten times too high."}, "notes": ["These values belong to the calculated collinear order, which may well not be the real one, and another order would have others.", "The spins are turned slightly, with all the electrons free to relax, and the energy is mapped on E = −Σ J e·e over pairs of unit vectors, so a positive J favours parallel spins.", "The response is on a k-mesh of 60 points, with 252 empty bands and a smearing of 0.1 eV.", "The response leaves out the U with which the crystal was relaxed.", "The Curie–Weiss temperature is much rougher than an ordering temperature, and can have the wrong sign where couplings compete.", "The remaining notes are on the crystal's structure and ground state.", "r²SCAN+U can choose the wrong magnetic order, or give one to a crystal that really has none."], "caution": "Some of these results are doubtful; see the notes after them.", "structure": {"cell": {"a": 10.498, "b": 15.265, "c": 7.547, "beta": 122.84}, "sites": [["Ba", "4e", 0, 0.1353, 0.25], ["Ce", "4e", 0, 0.5002, 0.25], ["I", "8f", 0.1164, 0.3256, 0.5849], ["I", "8f", 0.2022, 0.0622, 0.7758]], "relaxed_in": "r²SCAN+U (U = 1 eV on Ce)", "starting_structure": "a measured one from the Crystallography Open Database"}, "values": {"neel_temperature_K": null}, "ground_state": {"method": "r²SCAN+U", "program": "dft", "energy_above_hull_meV_per_atom": 0, "magnetic_order": "antiferromagnetic", "kind_of_order_is_decided_in_this_method": false}, "notes_on_the_results": {"notes": ["Because of the f moments of Ce, none of the figures below is given as a value.", "An oxide or a halide without a gap is often a false metal, whose couplings can be far from the real crystal's.", "In this calculation it is a metal. Its spins are Ce 1.69 μB, with what they induce around them. Its k-mesh is coarser than usual, since the response on the usual one is too large for what a run is given here, so the couplings are less well converged. Spin–orbit coupling is left out, and the functional describes the f moments of Ce badly, so what follows may be far from the truth.", "The chief couplings in meV, each with the first atom's number of such neighbours and how their spins lie: Ce–Ce +103.1 (1 at 3.77 Å, opposed), −38.6 (1 at 3.77 Å, parallel), −30.4 (2 at 7.55 Å, opposed), −0.18 to +0.04 (4 at 8.86 Å, half opposed), +0.09 (2 at 9.02 Å, half opposed), −0.07 (2 at 9.02 Å, parallel), +28.2 (1 at 11.32 Å, parallel), +8.4 (1 at 11.32 Å, opposed).", "All of one atom's couplings add up to: Ce −75.6 meV. In such a sum each counts as positive where it favours this order. The model fades them out between 7 and 14 Å, and each sum is of the faded ones, though the chief couplings are given whole. Pairs that the crystal's symmetry relates have different couplings in this order, which no Heisenberg model on a rigid lattice would give. One cause may be that the order strains the cell, so that the pairs' lengths differ from those listed by up to 0.02 Å. The couplings are therefore averaged, and then add up to: Ce +59.9 meV. In the model, parallel spins lie 22 meV per spin above this order, with the structure held.", "Cooled in UppASD, the model ends in a spiral or canted state, 1.1 meV per spin below this order. That gain is 3.5% of the cooled state's energy. In that state the Ce–Ce pairs at 3.77 Å that are opposed in this order have a mean cosine of +0.16, and the Ce–Ce pairs at 3.77 Å that are parallel in this order have a mean cosine of +0.08. That is for the averaged couplings. With those that were calculated, a small turn lowers this order's energy markedly, so a canted state or another order may lie lower.", "In a classical Monte Carlo (UppASD) the cooled state orders at 21 K, against 234 K in mean field. That state isn't the collinear order that was calculated. Couplings from small turns may not hold so far from the calculated order, so they suggest only that turning some spins would lower it. Its couplings of over a twentieth of the strongest join the spins only into chains. The Monte Carlo's figure then rests on what little holds the order together, and on the shape of the sample that was simulated, so it isn't given as a value. Whether and where the real crystal orders would also depend on quantum fluctuations and on the anisotropy, which is left out. The Curie–Weiss temperature is +63 K.", "The remaining notes are on the crystal's structure and ground state.", "Its volume ends 6% larger than in the measured structure from which it began, which is beyond the usual error.", "The magnetic order is undecided, since the lowest states are too close to rank with confidence.", "An order of the f orbitals shifts atoms by up to 0.01 Å, which is averaged out in the structure that is given.", "The crystal comes out as a metal with its U, which suits insulators: a U favours moments, and an order of charges or orbitals that would open a gap can be missed."]}, "run_times": {"this_property": ["r²SCAN single point (24 atoms, 18 k-points, spin-polarised, light settings): 61 s on 16 vCPUs (AMD EPYC).", "r²SCAN single point with exchange couplings, out of memory (24 atoms, 120 k-points, spin-polarised): 16 s on 16 vCPUs (AMD EPYC).", "r²SCAN single point with exchange couplings (24 atoms, 60 k-points, spin-polarised): 95 min on 32 vCPUs (Intel Xeon).", "UppASD, classical Heisenberg Monte Carlo temperature scan with the model's ground state (4 spins and 84 couplings per cell, supercells of some thousands of spins): 2.1 min on 16 vCPUs (AMD EPYC).", "Together these used 51 vCPU-hours."]}}